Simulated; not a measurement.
{"formula": "Sc3Pd2Al4", "space_group": "C2/m", "property": "electric field gradients and quadrupole couplings", "method": {"name": "r²SCAN", "program": "our DFT code", "known_error": "In our tests on 74 crystals, 83 quadrupole couplings of various elements lay typically 10% from the measured ones, and within 25% four times in five, though small ones can be far off."}, "notes": ["The gradients are for atoms at rest. Vzz is the tensor's principal value of largest size. A coupling is the size of eQVzz/h, for the isotope's tabulated quadrupole moment Q (Stone, IAEA, INDC(NDS)-0833, 2021). A site's number counts its element's sites in the structure's order.", "The gradient at Pd is what is left of large parts that cancel. In our repeats of gradients over 0.3 × 10²¹ V/m² that passed our other checks, our DFT code's and VASP's sizes differed by over a quarter at 3 of 36 sites of Pd and 12 of 55 of Pt."], "caution": "Some of these results are doubtful; see the notes after them.", "structure": {"cell": {"a": 9.815, "b": 4.453, "c": 8.347, "beta": 119.02}, "sites": [["Sc", "2a", 0, 0, 0], ["Sc", "4i", 0.3424, 0, 0.3252], ["Pd", "4i", 0.3889, 0, 0.7229], ["Al", "4i", 0.0907, 0, 0.4166], ["Al", "4i", 0.3022, 0, 0.9616]], "relaxed_in": "r²SCAN", "starting_structure": "a calculated one from the Alexandria database"}, "values": {"sites": {"Sc1": {"Vzz_1e21_V_per_m2": 2.69, "asymmetry": 0.3, "isotope": "45Sc", "quadrupole_coupling_size_MHz": 14.3, "highest_NQR_line_MHz": 3.04}, "Sc2": {"Vzz_1e21_V_per_m2": -1.72, "asymmetry": 1.0, "isotope": "45Sc", "quadrupole_coupling_size_MHz": 9.17, "highest_NQR_line_MHz": 1.75}, "Pd": {"Vzz_1e21_V_per_m2": 4.85, "asymmetry": 0.48, "isotope": "105Pd", "quadrupole_coupling_size_MHz": 77.4, "highest_NQR_line_MHz": 22.3}, "Al1": {"Vzz_1e21_V_per_m2": 3.05, "asymmetry": 0.58, "Vzz_axis": "towards a neighbouring Pd", "isotope": "27Al", "quadrupole_coupling_size_MHz": 10.8, "highest_NQR_line_MHz": 3.06}, "Al2": {"Vzz_1e21_V_per_m2": 2.64, "asymmetry": 0.76, "Vzz_axis": "at 89° to its shortest bond (to Pd)", "isotope": "27Al", "quadrupole_coupling_size_MHz": 9.37, "highest_NQR_line_MHz": 2.58}}}, "ground_state": {"method": "r²SCAN", "program": "our DFT code", "energy_above_hull_meV_per_atom": 69, "magnetic_order": "none"}, "notes_on_the_results": {"notes": ["By Löwdin's projections, Al1's p orbital along the axis of Vzz holds 0.72 electrons, and the two across it 0.90 each on average; Al2's p orbital along the axis of Vzz holds 0.78 electrons, and the two across it 0.87 each on average. These counts move charge from anions to cations, so they compare only between sites with like neighbours, and to about 0.03 electron. In our tests an imbalance of under 0.2 electron followed the gradient poorly.", "At Sc1, Sc2 and Pd, a coarser mesh of k-points may change the gradient by up to a quarter, or by 0.04 × 10²¹ V/m² where it is small.", "Where the asymmetry is near 1, Vzz's sign and axis say little."]}, "run_times": {"this_property": ["Our DFT code, r²SCAN single point with electric field gradients, 2 runs (9 atoms): 13 s (1,176 k-points) and 30 s (2,592 k-points) on 16 vCPUs (AMD EPYC).", "Our DFT code, r²SCAN single point (9 atoms, 576 k-points): 14 s on 16 vCPUs (AMD EPYC).", "Together these used 15 vCPU-minutes."]}}